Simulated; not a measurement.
{"formula": "Nb2PdS6", "space_group": "C2/m", "property": "dilute substitutional solute", "of": {"solute": "Co"}, "method": {"name": "r²SCAN+rVV10 supercell, relaxed in a fixed cell and corrected for its strain", "program": "dft", "known_error": "In pure non-magnetic metals, plain r²SCAN missed 22 measured heats of solution by 0.13 eV on average and up to 0.5, 32 changes of volume by 0.6 Å³ and up to 3.8, with transition metals' the worst, and 18 bindings with a vacancy by 0.07 eV and up to 0.2, and all three heats at saturation were 0.3 to 0.7 eV too high; no compound was checked."}, "notes": ["One atom of Co took the place of one of Pd or Nb or S in a supercell of 54 atoms that repeats every 9.8 Å, and the atoms were relaxed in the fixed cell. Each of five unlike sites was calculated.", "An element's sites are numbered in the order in which the structure lists them."], "values": {"replaces": "Pd", "heat_of_solution_from_its_element_eV": -0.46, "chemical_potential_of_the_replaced_atom_for_that_heat_from_its_element_eV": -0.91, "heat_of_solution_at_saturation_eV": 0.7, "change_of_volume_Å3_per_solute_atom": -2.9, "solute_moment_μB": 1.2}, "structure": {"cell": {"a": 11.886, "b": 3.28, "c": 9.978, "beta": 115.8}, "sites": [["Pd", "2a", 0, 0, 0], ["Nb", "4i", 0.3157, 0, 0.7076], ["S", "4i", 0.0114, 0, 0.2402], ["S", "4i", 0.2174, 0, 0.1263], ["S", "4i", 0.34, 0, 0.4596]], "relaxed_in": "r²SCAN+rVV10", "starting_structure": "a calculated one from the Materials Project"}, "ground_state": {"method": "r²SCAN+rVV10", "program": "dft", "energy_above_hull_meV_per_atom": 0, "magnetic_order": "none"}, "notes_on_the_results": {"notes": ["Its heat of solution on Pd is −0.46 eV, counted from ferromagnetic fcc Co (space group Fm-3m, lower in r²SCAN+rVV10 than its usual form), so dissolving it gives off heat. That is for the growth of the host that favours the solute most, with a chemical potential, counted from the element at 0 K, of −0.91 eV for Pd, in equilibrium with solid NbS₃ from the Materials Project. The heat would be 0.90 eV on Nb, 1.76 eV on S3, 2.01 eV on S2 and 2.44 eV on S1, in the growth that favours each. So those differences needn't be site preferences. The Co prefers the site of Pd to that of Nb by 1.36 eV where the host is grown poorest in Pd or Nb, and the site of Pd to that of Nb by 1.74 eV where it is poorest in S. At saturation the heat on Pd is 0.70 eV, with chemical potentials, counted from the elements at 0 K, of −1.16 eV for Co and −0.91 eV for Pd, in equilibrium with solid NbS₃ from the Materials Project, solid CoS₂ from the Materials Project and solid CoNb₄S₈ from the Materials Project. The higher the heat at saturation, the less dissolves. r²SCAN puts the magnetic metal Co too low in energy beside many of its compounds, so a heat that is counted from it may be some tenths of an eV too high, above all where the solute loses its moment.", "With the Co on Pd, relaxing moves the nearest atoms: 4 S by 0.13 Å inwards. The Co stays on the site, and as nearest neighbours has 4 S at 2.20 Å. By the cell's stress and the host's bulk modulus, each atom of Co would shrink the crystal by 2.9 Å³, or 15% of a mean atom's volume. The Co has a moment of 1.18 μB. A real solute's may fluctuate or be screened, which this calculation can't show, and its size and heat depend on it. The cell has a net moment of 0.93 μB, along the solute's.", "On Nb the Co would change the volume by −4.7 Å³, has next to no moment, and has 7 S at 2.29 to 2.41 Å. On S3 it would change the volume by −4.3 Å³, ends 1.47 Å off the site, has a moment of 1.88 μB, and has 3 S at 2.32 Å and 1 Nb at 2.71 Å. On S2 it would change the volume by −4.9 Å³, ends 1.34 Å off the site, has a moment of 1.80 μB, and has 4 S at 2.31 to 2.60 Å and 1 Nb at 2.59 Å. On S1 it would change the volume by −6.3 Å³, ends 0.73 Å off the site, has a moment of 2.03 μB, and has 2 S at 2.49 Å, 2 Nb at 2.70 Å and 1 Pd at 2.82 Å.", "No site between the atoms was calculated. Each cell was relaxed again after the Co had been pushed 0.3 Å off its place, so that no symmetry could hold it. That lowered the cell's energy by 0.78 eV for the lone Co on S3 and 0.33 eV for the lone Co on S2, and the results above are for those forms. A lower form may still have been missed. Zero-point motion and the entropy of vibrations are left out."]}, "run_times": {"this_property": ["Choice of a supercell: 2 s on 16 vCPUs (Intel Xeon).", "r²SCAN+rVV10 single point, 17 runs: from 11 s (9 atoms, 900 k-points) to 13 min (54 atoms, 150 k-points, spin-polarised) on 16 vCPUs (AMD EPYC), summing to 50 min.", "r²SCAN+rVV10 relaxation in a fixed cell, 23 runs (54 atoms, 16 k-points): from 23 s (4 steps) to 9.2 min (spin-polarised, 23 steps) on 16 vCPUs (AMD EPYC), summing to 35 min.", "Together these used 23 vCPU-hours.", "Its runs, timed or not, include those on the perfect crystal, but not any shared ones behind its elements' energies and its competing phases."]}}